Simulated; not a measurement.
{"series": "CH3C(CH)O* → CH3C(C)O* + H*, on the clean faces of conductors", "what_changes": "the face", "about": "These values are gathered from the members' own records, and the series may have further members that aren't given here. A pair of members is compared in the methods that have both. The methods disagree on it if two put it in opposite orders, each by more than any stated margin, and it's otherwise too close to tell if one is within that margin. Signs are counted likewise. A percentage is null where the mean size is within the margin. Agreement between methods doesn't show that they're right.", "quantities": [{"quantity": "the reaction's energy, in eV", "methods_and_checks": ["Plane-wave PAW DFT. rev-vdW-DF2 made the structures and vibrations, from starts that learned potentials proposed, and r²SCAN+rVV10, optB88-vdW and RPBE are single points on those structures. optB88-vdW is close kin to rev-vdW-DF2, so their agreement shows little, and RPBE has no dispersion, so it binds large fragments too weakly. A star marks what is adsorbed. Each fragment is alone in its cell on a clean face, where a film that grows is crowded and rough. Energies are electronic, with no zero-point energy unless they say so. Against 9 binding energies of H, O and small molecules on Ru, Rh and Ir, derived from measurements, the mean absolute error was 0.33 eV (29% of the mean size) in rev-vdW-DF2, 0.49 (43%) in r²SCAN+rVV10, 0.33 (29%) in optB88-vdW and 0.29 (25%) in RPBE. In rev-vdW-DF2, all of them were too strong. RPBE's error is mostly that of NH₃ and two alkanes, which it binds too weakly or not at all. In rev-vdW-DF2, 7 differences between them of over 0.2 eV (0.61 on average) were 25% off, and 100% had the right sign. So rev-vdW-DF2 missed our pass mark (0.2 eV and 25%, with differences under 50% off and 85% right in sign). Trends between faces are barely tested. No measured case had a halogen, a precursor or a large ligand, or was on Mo or a compound."], "members": [{"member": "Co(0001)", "rev-vdW-DF2": 0.13, "r²SCAN+rVV10": 0.64, "optB88-vdW": 0.15, "RPBE": 0.12}, {"member": "Cu(111)", "rev-vdW-DF2": 0.83, "r²SCAN+rVV10": 0.8, "optB88-vdW": 0.87, "RPBE": 0.86}, {"member": "MnP-type RhSi(011)", "rev-vdW-DF2": 0.83, "r²SCAN+rVV10": 0.82, "optB88-vdW": 0.81, "RPBE": 0.82}, {"member": "Mo(110)", "rev-vdW-DF2": -0.32, "r²SCAN+rVV10": -0.37, "optB88-vdW": -0.32, "RPBE": -0.32}, {"member": "Mo(321)", "rev-vdW-DF2": -0.74, "r²SCAN+rVV10": -0.84, "optB88-vdW": -0.67, "RPBE": -0.68}, {"member": "Ni(111)", "rev-vdW-DF2": -0.01, "r²SCAN+rVV10": 0.14, "optB88-vdW": 0.02, "RPBE": 0.05}, {"member": "Pt(111)", "rev-vdW-DF2": -0.13, "r²SCAN+rVV10": -0.18, "optB88-vdW": -0.07, "RPBE": -0.24}, {"member": "Rh(111)", "rev-vdW-DF2": 0.0, "r²SCAN+rVV10": -0.08, "optB88-vdW": 0.1, "RPBE": 0.16}, {"member": "Ru(10-15)", "rev-vdW-DF2": -0.82, "r²SCAN+rVV10": -0.91, "optB88-vdW": -0.74, "RPBE": -0.73}, {"member": "RuAl(100)", "rev-vdW-DF2": 0.32, "r²SCAN+rVV10": 0.38, "optB88-vdW": 0.37, "RPBE": 0.5}], "agreement": {"margin": 0.05, "all methods but RPBE": {"on_each_member's_sign": {"agree": 8, "disagree": 1, "too_close_to_tell": 1}, "on_each_pair's_order": {"agree": 41, "disagree": 2, "too_close_to_tell": 2}}, "all methods": {"on_each_member's_sign": {"agree": 8, "disagree": 1, "too_close_to_tell": 1}, "on_each_pair's_order": {"agree": 40, "disagree": 2, "too_close_to_tell": 3}}, "r²SCAN+rVV10 against rev-vdW-DF2": {"on_each_member's_sign": {"agree": 8, "disagree": 0, "too_close_to_tell": 2}, "on_each_pair's_order": {"agree": 42, "disagree": 1, "too_close_to_tell": 2}, "mean_difference": 0.031, "mean_absolute_difference_as_percent_of_the_mean_size": 27.4, "mean_absolute_difference_in_changes_between_members_as_percent_of_their_mean_size": 26.9}, "optB88-vdW against rev-vdW-DF2": {"on_each_member's_sign": {"agree": 8, "disagree": 0, "too_close_to_tell": 2}, "on_each_pair's_order": {"agree": 42, "disagree": 0, "too_close_to_tell": 3}, "mean_difference": 0.043, "mean_absolute_difference_as_percent_of_the_mean_size": 11.4, "mean_absolute_difference_in_changes_between_members_as_percent_of_their_mean_size": 6.7}, "RPBE against rev-vdW-DF2": {"on_each_member's_sign": {"agree": 8, "disagree": 0, "too_close_to_tell": 2}, "on_each_pair's_order": {"agree": 41, "disagree": 0, "too_close_to_tell": 4}, "mean_difference": 0.045, "mean_absolute_difference_as_percent_of_the_mean_size": 17.2, "mean_absolute_difference_in_changes_between_members_as_percent_of_their_mean_size": 15.1}}}, {"quantity": "the barrier, as the rise from the reactants to the highest of them, the top and the products, in eV", "methods_and_checks": ["Plane-wave PAW DFT. rev-vdW-DF2 made the structures and vibrations, from starts that learned potentials proposed, and r²SCAN+rVV10, optB88-vdW and RPBE are single points on those structures. optB88-vdW is close kin to rev-vdW-DF2, so their agreement shows little, and RPBE has no dispersion, so it binds large fragments too weakly. A star marks what is adsorbed. Each fragment is alone in its cell on a clean face, where a film that grows is crowded and rough. Energies are electronic, with no zero-point energy unless they say so. Against 15 barriers of small molecules on Ru, Rh, Ir and NiAl, derived from measurements (three are those of functionals that match molecular beams, one of them RPBE), the mean absolute error was 0.41 eV (46% of the mean size) in rev-vdW-DF2, 0.50 (55%) in r²SCAN+rVV10, 0.35 (39%) in optB88-vdW and 0.16 (18%) in RPBE. On average rev-vdW-DF2 put the 7 from the gas 0.56 eV (77%) too low, the 5 splittings on the surface 0.29 eV (31%) too low and the 3 recombinations 0.28 eV (22%) too high. In rev-vdW-DF2, 29 differences between them of over 0.2 eV (0.87 on average) were 58% off, and 86% had the right sign. So rev-vdW-DF2 missed our pass mark (0.2 eV and 25%, with differences under 50% off and 85% right in sign). RPBE met it. Trends between faces are barely tested. No measured case had a halogen, a precursor or a large ligand, or was on Mo or a silicide."], "members": [{"member": "Co(0001)", "rev-vdW-DF2": 0.66, "r²SCAN+rVV10": 1.18, "optB88-vdW": 0.69, "RPBE": 0.64}, {"member": "Cu(111)", "rev-vdW-DF2": 1.45, "r²SCAN+rVV10": 1.48, "optB88-vdW": 1.5, "RPBE": 1.53}, {"member": "MnP-type RhSi(011)", "rev-vdW-DF2": 1.4, "r²SCAN+rVV10": 1.44, "optB88-vdW": 1.46, "RPBE": 1.51}, {"member": "Mo(110)", "rev-vdW-DF2": 0.7, "r²SCAN+rVV10": 0.74, "optB88-vdW": 0.73, "RPBE": 0.69}, {"member": "Mo(321)", "rev-vdW-DF2": 0.32, "r²SCAN+rVV10": 0.31, "optB88-vdW": 0.43, "RPBE": 0.45}, {"member": "Ni(111)", "rev-vdW-DF2": 0.61, "r²SCAN+rVV10": 0.72, "optB88-vdW": 0.64, "RPBE": 0.67}, {"member": "Pt(111)", "rev-vdW-DF2": 0.76, "r²SCAN+rVV10": 0.76, "optB88-vdW": 0.82, "RPBE": 0.66}, {"member": "Rh(111)", "rev-vdW-DF2": 0.57, "r²SCAN+rVV10": 0.53, "optB88-vdW": 0.67, "RPBE": 0.73}, {"member": "Ru(10-15)", "rev-vdW-DF2": 0.02, "r²SCAN+rVV10": 0.0, "optB88-vdW": 0.14, "RPBE": 0.13}, {"member": "RuAl(100)", "rev-vdW-DF2": 1.39, "r²SCAN+rVV10": 1.5, "optB88-vdW": 1.49, "RPBE": 1.71}], "agreement": {"margin": 0.05, "all methods but RPBE": {"on_each_member's_sign": {"agree": 9, "disagree": 0, "too_close_to_tell": 1}, "on_each_pair's_order": {"agree": 34, "disagree": 1, "too_close_to_tell": 10}}, "all methods": {"on_each_member's_sign": {"agree": 9, "disagree": 0, "too_close_to_tell": 1}, "on_each_pair's_order": {"agree": 32, "disagree": 5, "too_close_to_tell": 8}}, "r²SCAN+rVV10 against rev-vdW-DF2": {"on_each_member's_sign": {"agree": 9, "disagree": 0, "too_close_to_tell": 1}, "on_each_pair's_order": {"agree": 35, "disagree": 1, "too_close_to_tell": 9}, "mean_difference": 0.078, "mean_absolute_difference_as_percent_of_the_mean_size": 11.7, "mean_absolute_difference_in_changes_between_members_as_percent_of_their_mean_size": 26.7}, "optB88-vdW against rev-vdW-DF2": {"on_each_member's_sign": {"agree": 9, "disagree": 0, "too_close_to_tell": 1}, "on_each_pair's_order": {"agree": 38, "disagree": 0, "too_close_to_tell": 7}, "mean_difference": 0.069, "mean_absolute_difference_as_percent_of_the_mean_size": 8.8, "mean_absolute_difference_in_changes_between_members_as_percent_of_their_mean_size": 7.5}, "RPBE against rev-vdW-DF2": {"on_each_member's_sign": {"agree": 9, "disagree": 0, "too_close_to_tell": 1}, "on_each_pair's_order": {"agree": 32, "disagree": 3, "too_close_to_tell": 10}, "mean_difference": 0.084, "mean_absolute_difference_as_percent_of_the_mean_size": 14.0, "mean_absolute_difference_in_changes_between_members_as_percent_of_their_mean_size": 23.7}}}]}